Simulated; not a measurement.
{"formula": "TlVO2(SO4)·3H2O", "space_group": "P2_1", "property": "effective masses", "method": {"name": "r²SCAN without spin–orbit coupling or phonons, as the bare bands' conductivity masses, averaged over each edge's carriers at 300 K", "program": "The DFT code and BoltzTraP2 26.3.1"}, "notes": ["A carrier's mass is the harmonic mean over directions.", "The distance to the next band is the least at one k-point, among the states within 0.1 eV of the edge.", "Coordinates of k are in the reciprocal axes of the conventional cell.", "The remaining notes are on the crystal's structure and ground state.", "In our tests on thirteen oxides of pentavalent V, the gap in r²SCAN was from 13% narrower than the measured one to 30% wider, and more often wider."], "caution": "Some of these results are doubtful; see the notes after them.", "values": {"electron_mass_mₑ": 5.4, "electron_masses_by_direction_mₑ": {"at 2° from a": 2.1, "at 2° from the normal to the ab plane": 23, "along b": 26}, "electron_density_of_states_mass_mₑ": 8.2, "effective_density_of_conduction_states_at_300_K_per_cm3": 5.9e+20, "conduction_bottom_at": "zone-boundary point k = (0.5, 0, 0)", "distance_to_the_next_conduction_band_eV": 0.0, "hole_mass_mₑ": 8.8, "hole_masses_by_direction_mₑ": {"at 18° from c": 4.5, "along b": 11, "at 18° from the normal to the bc plane": 33}, "hole_density_of_states_mass_mₑ": 10, "effective_density_of_valence_states_at_300_K_per_cm3": 8.3e+20, "valence_top_at": "zone-boundary point k = (0, 0, 0.5)", "distance_to_the_next_valence_band_eV": 0.0}, "structure": {"cell": {"a": 6.212, "b": 9.797, "c": 6.703, "beta": 107.99}, "sites": [["Tl", "2a", 0.1794, -0.0034, 0.1784], ["V", "2a", 0.123, 0.3418, 0.3765], ["H", "2a", 0.0266, 0.1083, 0.6489], ["H", "2a", 0.1906, 0.613, 0.2675], ["H", "2a", 0.2794, 0.5499, 0.6921], ["H", "2a", 0.3252, 0.4161, 0.8177], ["H", "2a", 0.3897, 0.6881, 0.076], ["H", "2a", 0.4694, 0.1968, 0.6903], ["S", "2a", 0.4141, 0.847, 0.7346], ["O", "2a", 0.0449, 0.2895, 0.137], ["O", "2a", 0.0681, 0.5538, 0.2881], ["O", "2a", 0.1821, 0.2006, 0.5164], ["O", "2a", 0.1787, 0.8725, 0.5882], ["O", "2a", 0.2258, 0.4559, 0.6887], ["O", "2a", 0.3777, 0.7097, 0.2134], ["O", "2a", 0.4402, 0.3886, 0.3977], ["O", "2a", 0.4419, 0.7019, 0.7885], ["O", "2a", 0.4609, 0.9341, 0.9186]], "relaxed_in": "r²SCAN", "starting_structure": "a calculated one from the Materials Project"}, "ground_state": {"method": "r²SCAN", "program": "dft", "energy_above_hull_meV_per_atom": 1, "magnetic_order": "none"}, "notes_on_the_results": {"notes": ["HSE06 puts the valence top at zone-boundary point k = (0.5, 0, −0.5), so the holes' masses may differ from these."], "on_the_method": {"known_error": "We have no test on bands as narrow as its electrons' and holes', whose masses depend strongly on the functional, and whose real carriers often hop as small polarons."}}, "run_times": {"this_property": ["r²SCAN single point with band energies, 5 runs (36 atoms, 24 k-points): from 25 s (bands at 50 k-points) to 79 s (bands at 320 k-points) on 16 vCPUs (AMD EPYC), summing to 4.0 min.", "BoltzTraP2, band interpolation and Boltzmann transport (36 atoms, 7 bands, 384 irreducible k-points): 6 s on 4 vCPUs (Intel Xeon).", "Together these used 65 vCPU-minutes."]}}